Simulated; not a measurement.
{"formula": "BaPtAs2", "space_group": "P2/m", "property": "plasma frequency and Fermi velocity", "method": {"name": "r²SCAN+rVV10", "program": "The DFT code and BoltzTraP2 26.3.1", "known_error": "In our tests on 28 metals, its plasma frequencies missed the measured ones by 13% in the median and were mostly too high, most of all in the magnets Fe and FeSn, at 1.7 and 2.6 times the measured."}, "notes": ["BoltzTraP2 interpolated the bands from 1489 irreducible k-points. The sums over the Fermi surface are at 300 K, without spin–orbit coupling. The plasma frequency is Drude's, unscreened. All electrons are taken to have one mean free path λ, which isn't calculated. Correlations that make electrons heavier are left out."], "structure": {"cell": {"a": 4.782, "b": 4.062, "c": 5.268, "beta": 102.31}, "sites": [["Ba", "1a", 0, 0, 0], ["Pt", "1g", 0.5, 0, 0.5], ["As", "2n", 0.2563, 0.5, 0.6291]], "relaxed_in": "r²SCAN+rVV10", "starting_structure": "a calculated one from the Alexandria database"}, "values": {"plasma_frequency_eV": 2.28, "rms_fermi_velocity_1e5_m_per_s": 6.81, "resistivity_times_mean_free_path_1e-16_ohm_m2": 67.6, "lowest_plasma_frequency_eV": 1.57, "highest_plasma_frequency_eV": 2.8, "resistivity_times_mean_free_path_along_best_axis_1e-16_ohm_m2": 45.6, "resistivity_times_mean_free_path_along_worst_axis_1e-16_ohm_m2": 116}, "ground_state": {"method": "r²SCAN+rVV10", "program": "dft", "energy_above_hull_meV_per_atom": 22, "magnetic_order": "none"}, "notes_on_the_results": {"notes": ["The plasma frequency is 2.80 eV at 3° from the normal to the bc plane, 2.28 along b and 1.57 at 3° from c, with a root mean square of 2.28. On their own k-mesh, these sums have 0.11 states per eV and atom at the Fermi level.", "The resistivity times λ is 45.6 × 10⁻¹⁶ Ω m² normal to the bc plane, 72.4 along b and 116 along c, with a harmonic mean of 67.6.", "The remaining notes are on the crystal's structure and ground state.", "Another structure of this formula, one from the Materials Project in space group Cmcm, lies 9 meV per atom below the crystal."]}, "run_times": {"this_property": ["r²SCAN+rVV10 single point with band energies (4 atoms, 448 k-points, bands at 207 k-points): 16 s on 4 vCPUs (AMD EPYC).", "r²SCAN+rVV10 single point with band energies, 4 runs (4 atoms, 448 k-points): from 8 s (bands at 320 k-points) to 18 s (bands at 1,489 k-points) on 16 vCPUs (AMD EPYC), summing to 47 s.", "BoltzTraP2, band interpolation and Boltzmann transport, 3 runs (4 atoms, 2 bands): from 5 s (207 irreducible k-points) to 10 s (1,489 irreducible k-points) on 4 vCPUs (AMD EPYC), summing to 20 s.", "Together these used 15 vCPU-minutes."]}}